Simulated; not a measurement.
{"formula": "FeSe2F2", "space_group": "Cmmm", "property": "electric field gradients and quadrupole couplings", "method": {"name": "r²SCAN+rVV10", "program": "dft", "known_error": "In our tests on 74 crystals, none a known magnet or with a U, 83 quadrupole couplings lay typically 10% from the measured ones, but small ones can be far off, and in four salts with nearly degenerate d orbitals Fe's Mössbauer splittings were mostly 1.6 to 3 times too large."}, "notes": ["The gradients are for atoms at rest. Vzz is the tensor's principal value of largest size. A site's number counts its element's sites in the structure's order.", "The gradients are those of the magnetic state, whose order, uneven filling of the orbitals or slight distortion can give a site a gradient or an asymmetry that the structure's symmetry forbids. Where it makes a site's atoms differ, the largest is given.", "The remaining notes are on the crystal's structure and ground state.", "Without a U, r²SCAN+rVV10 can turn an insulating oxide or halide with moments into a metal.", "r²SCAN+rVV10 can give a metal moments that are too large, or that the real one lacks, and can choose the wrong order."], "caution": "Some of these results are doubtful; see the notes after them.", "values": {"sites": {"Fe": {"Vzz_1e21_V_per_m2": 1.68, "asymmetry": 0.07}, "Se1": {"Vzz_1e21_V_per_m2": -44.8, "asymmetry": 0.07}, "Se2": {"Vzz_1e21_V_per_m2": -44.7, "asymmetry": 0.1}, "F1": {"Vzz_1e21_V_per_m2": 10.3, "asymmetry": 0.23, "Vzz_axis": "along b"}, "F2": {"Vzz_1e21_V_per_m2": 10.3, "asymmetry": 0.23, "Vzz_axis": "along a"}}}, "structure": {"cell": {"a": 7.502, "b": 7.514, "c": 6.694}, "sites": [["Fe", "4e", 0.25, 0.25, 0], ["Se", "4h", 0.2348, 0, 0.5], ["Se", "4j", 0, 0.2326, 0.5], ["F", "4g", 0.1962, 0, 0], ["F", "4i", 0, 0.304, 0]], "relaxed_in": "r²SCAN+rVV10", "starting_structure": "a calculated one from the Alexandria database"}, "ground_state": {"method": "r²SCAN+rVV10", "program": "dft", "energy_above_hull_meV_per_atom": 254, "magnetic_order": "antiferromagnetic"}, "notes_on_the_results": {"notes": ["By Löwdin's projections, F1's p orbital along the axis of Vzz holds 1.82 electrons, and the two across it 1.95 each on average; F2's p orbital along the axis of Vzz holds 1.82 electrons, and the two across it 1.95 each on average. These counts move charge from anions to cations, so they compare only between sites with like neighbours, and to about 0.03 electron. In our tests an imbalance of under 0.2 electron followed the gradient poorly.", "At Fe, Se1 and Se2, a coarser mesh of k-points may change the gradient by up to a quarter, or by 0.04 × 10²¹ V/m² where it is small.", "The remaining notes are on the crystal's structure and ground state.", "The crystal's relaxation began in space group P4/mbm with 10 atoms in the primitive cell, and didn't keep that symmetry."]}, "run_times": {"this_property": ["r²SCAN+rVV10 single point with electric field gradients, 2 runs (10 atoms, spin-polarised): 84 s (980 k-points) and 2.2 min (2,048 k-points) on 16 vCPUs (AMD EPYC).", "r²SCAN+rVV10 single point (10 atoms, 500 k-points, spin-polarised): 55 s on 16 vCPUs (AMD EPYC).", "Together these used 72 vCPU-minutes."]}}